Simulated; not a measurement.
{"formula": "Rb2TeBr6", "space_group": "Fm-3m", "property": "relaxed structure and ground state", "method": {"name": "RPBE", "program": "dft", "in_general": "The crystal is relaxed with density functional theory in a plane-wave PAW code, using RPBE, a GGA functional, with spin. DFT starts from a learned potential's guess (PET-MAD or PET-OMat) where that lies near the starting structure, and from the starting structure too where the guess goes far. A few collinear magnetic orders are tried wherever a moment survives, and the relaxation keeps the starting symmetry unless such an order lowers it. All this is at 0 K, for perfectly ordered crystals, without zero-point energy, spin–orbit coupling, a Hubbard U or long-range dispersion forces."}, "structure": {"cell": {"a": 11.634}, "sites": [["Rb", "8c", 0.25, 0.25, 0.25], ["Te", "4a", 0, 0, 0], ["Br", "24e", 0.2373, 0, 0]], "relaxed_in": "RPBE", "starting_structure": "a calculated one from the Materials Project", "before_relaxation": {"space_group": "Fm-3m", "cell": {"a": 11.128}, "sites": [["Rb", "8c", 0.25, 0.25, 0.25], ["Te", "4a", 0, 0, 0], ["Br", "24e", 0.2457, 0, 0]]}}, "values": {"volume_Å3_per_atom": 43.74, "density_g_per_cm3": 3.28, "formation_energy_eV_per_atom": -1.05, "band_gap_eV": 2.32, "least_direct_gap_eV": 2.45, "magnetic_order": "none"}, "notes_on_the_results": {"notes": ["Relaxed Rb₂TeBr₆: space group Fm-3m, 9 atoms in the primitive cell, 43.74 Å³ per atom, 3.28 g/cm³", "Neighbours: Rb has 12 Br at 4.12 Å [RbBr₁₂ cuboctahedron]. Te has 6 Br at 2.76 Å [TeBr₆ octahedron]. Br has 1 Te at 2.76 Å and 4 Rb at 4.12 Å.", "Formation energy: −1.050 eV per atom, from bcc Rb (space group Im-3m), trigonal Te (space group P3_121) and solid Br₂ (space group Cmce).", "Magnetism: no moments survive from a start with parallel spins.", "Band gap (RPBE): 2.32 eV, indirect, from W to L. The least direct gap is 2.45 eV, at L."]}, "run_times": {"this_calculation": ["The learned potential PET-MAD, first guess at the structure, which DFT may not use (9 atoms): 13 s on 4 vCPUs (AMD EPYC).", "RPBE single point (9 atoms, 3×3×3 k-mesh, spin-polarised): 8 s on 4 vCPUs (Intel Xeon).", "RPBE relaxation, 3 runs (9 atoms): from 5 s (3×3×3 k-mesh, 2 steps) to 12 s (5×5×5 k-mesh, 2 steps) on 4 vCPUs (Intel Xeon), summing to 25 s.", "RPBE single point with band energies, 3 runs (9 atoms, 3×3×3 k-mesh): from 7 s (bands at 7 k-points) to 19 s (bands at 22 k-points) on 4 vCPUs (Intel Xeon), summing to 36 s.", "Together these used 5.5 vCPU-minutes."]}}